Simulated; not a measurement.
{"formula": "CaFe4Sb12", "space_group": "Im-3", "property": "relaxed structure and ground state", "method": {"name": "r²SCAN0", "program": "dft", "in_general": "The crystal is relaxed with density functional theory in a plane-wave PAW code, using r²SCAN0, a hybrid of r²SCAN with a quarter of exact exchange, with spin. DFT starts from a learned potential's guess (PET-MAD or PET-OMat) where that lies near the starting structure, and from the starting structure too where the guess goes far. A few collinear magnetic orders are tried wherever a moment survives, and the relaxation keeps the starting symmetry unless such an order lowers it. All this is at 0 K, for perfectly ordered crystals, without zero-point energy, spin–orbit coupling, a Hubbard U or long-range dispersion forces. Here r²SCAN relaxes each crystal first and searches its magnetic orders. r²SCAN0 then relaxes it again on a coarser k-mesh, and its energy is corrected to the usual mesh by the change that r²SCAN shows between the two. In HSE06, where we tested it, that leaves an error of about 2 meV per atom in an insulator, and up to 20 in a metal. Where both functionals give a crystal no moments and a gap of over 0.15 eV, and r²SCAN shows that the coarser mesh displaces its structure, that is corrected in the same way.", "caveats": ["In a magnetic alloy or element, r²SCAN0 has several states of the d orbitals, and one of lower symmetry may lie below this one. In our tests in HSE06 one did in four of eight such metals, by 0.04 to 0.21 eV per atom. Opposed spins can themselves lower the symmetry and reach such a state, so the difference between the two orders may be off by as much."]}, "notes": ["In a magnetic alloy or element, r²SCAN0 has several states of the d orbitals, and one of lower symmetry may lie below this one. In our tests in HSE06 one did in four of eight such metals, by 0.04 to 0.21 eV per atom. Opposed spins can themselves lower the symmetry and reach such a state, so the difference between the two orders may be off by as much.", "r²SCAN0 began from r²SCAN's result, and ran on a coarser k-mesh. Its energy is corrected to the usual mesh by the change that r²SCAN shows between the two, which in a metal leaves it uncertain by 5 to 20 meV per atom."], "caution": "Some of these results are doubtful; see the notes after them.", "structure": {"cell": {"a": 9.317}, "sites": [["Ca", "2a", 0, 0, 0], ["Fe", "8c", 0.25, 0.25, 0.25], ["Sb", "24g", 0, 0.1546, 0.342]], "relaxed_in": "r²SCAN0", "starting_structure": "a calculated one from the Materials Project", "before_relaxation": {"space_group": "Im-3", "cell": {"a": 9.159}, "sites": [["Ca", "2a", 0, 0, 0], ["Fe", "8c", 0.25, 0.25, 0.25], ["Sb", "24g", 0, 0.1606, 0.3349]]}}, "values": {"volume_Å3_per_atom": 23.78, "density_g_per_cm3": 7.08, "formation_energy_eV_per_atom": -0.021, "band_gap_eV": 0.0, "magnetic_order": "antiferromagnetic", "net_spin_moment_μB_per_formula_unit": 0.0, "largest_atomic_spin_moment_μB": 2.48}, "notes_on_the_results": {"notes": ["Relaxed CaFe₄Sb₁₂: space group Im-3, 17 atoms in the primitive cell, 23.78 Å³ per atom, 7.08 g/cm³", "Neighbours: Ca has 12 Sb at 3.50 Å [distorted icosahedron]. Fe has 6 Sb at 2.64 Å [octahedron, angles 84 to 96°]. Sb has 2 Fe at 2.64 Å, 2 Sb at 2.88 and 2.94 Å and 1 Ca at 3.50 Å.", "Formation energy: −0.021 eV per atom, from fcc Ca (space group Fm-3m), ferromagnetic bcc Fe (space group Im-3m) and rhombohedral Sb (space group R-3m).", "Magnetism: antiferromagnetic, with no net moment. Spins are opposed in all of the Fe–Fe pairs at 4.66 Å and in none at 6.59 Å. The spins form alternating (111) layers, 2.7 Å apart. The moments within atomic spheres, whose radii are about 0.4 of each atom's shortest bond and so grow with it, are Fe ±2.47 μB. r²SCAN searched the magnetic orders from ten collinear starts, and its best with opposed spins was then relaxed in r²SCAN0, as were parallel spins. In r²SCAN0 it lies 133 meV per Fe below them, give or take 85 on these k-meshes. In r²SCAN itself, the best order with opposed spins lies 46 meV per Fe below parallel spins.", "r²SCAN had relaxed the crystal to 22.90 Å³ per atom.", "Band gap (r²SCAN0): none, so it is a metal. The run keeps the crystal's symmetry, so it would miss a gap that needs orbitals or charges to order."]}, "run_times": {"this_calculation": ["r²SCAN single point, 8 runs: from 10 s (17 atoms, 3×3×3 k-mesh, spin-polarised) to 32 s (34 atoms, 2×2×2 k-mesh, spin-polarised) on 4 vCPUs (AMD EPYC), summing to 2.4 min.", "r²SCAN single point, 15 runs (spin-polarised): from 10 s (17 atoms, 5×5×5 k-mesh, light settings) to 59 s (34 atoms, 108 k-points) on 16 vCPUs (AMD EPYC), summing to 5.3 min.", "r²SCAN relaxation, 5 runs (spin-polarised): from 14 s (17 atoms, 5×5×5 k-mesh, 5 steps) to 40 s (34 atoms, 54 k-points, 6 steps) on 16 vCPUs (AMD EPYC), summing to 1.8 min.", "r²SCAN0 single point, 2 runs (34 atoms, 2×2×2 k-mesh, spin-polarised): 10 to 13 min each on 32 vCPUs (AMD EPYC).", "r²SCAN0 single point, 4 runs (17 atoms, 16 k-points, spin-polarised): 2.6 to 11 min each on 16 vCPUs, summing to 22 min.", "r²SCAN0 relaxation (34 atoms, 2×2×2 k-mesh, spin-polarised, 6 steps): 40 min on 32 vCPUs (AMD EPYC).", "r²SCAN0 relaxation (17 atoms, 16 k-points, spin-polarised, 6 steps): 11 min on 16 vCPUs (AMD EPYC).", "Together these used 44 vCPU-hours."]}}